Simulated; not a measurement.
{"material": "amorphous Si₆₈H₃₂ at 1.885 g/cm³", "nominal_atomic_percent": {"H": 32.0, "Si": 68.0}, "how_its_cells_were_made": "Learned potentials (NEPs) cooled 6 melts of about 131 atoms (starting temperature 2100 to 2400 K) at 4.8 to 330 K/ps, at the stated density. Of several coolings of each, the amorphous one of lowest energy was annealed by the learned potential PET-MAD. The amorphous ones were 6 from NEP89. VASP, in r²SCAN+rVV10 without spin, then relaxed each glass's atoms at 0 K. Springs hindered gas molecules from forming while it was hot. The density is an input. So fast a quench leaves far more dangling bonds than a real film has, and the composition may really crystallise or unmix.", "caution": "Some of these results are doubtful; see the notes after them.", "cells": 6, "density": {"method": "It's an input.", "g_per_cm3": 1.89}, "pressure": {"method": "The static pressure at that density, in r²SCAN+rVV10 by our DFT code.", "known_error": "It was within 1.5 GPa of VASP's in 19 films. It depends on the quench, and isn't a prediction of a deposited film's stress.", "gpa": 0.7}, "thermal_conductivity": {"method": "Calculated by the harmonic theory of Allen and Feldman, in r²SCAN+rVV10 without spin, by our plane-wave PAW DFT code. That relaxed each cell's atoms again at its volume, to 0.003 eV/Å, and found its force constants by perturbation theory, at 500 eV and the k-point (¼, ¼, ¼). They were interpolated to 4×4×4 wavevectors, with the long-ranged forces of the Born charges. Those forces are left out in cells 1, 2, 3, 5 and 6, where the filled and empty levels at that k-point, which may be a defect's, lie within 0.5 eV, and the levels there are smeared by 0.05 eV. A mode's diffusivity sums its couplings to the others by the heat flux, and we gave that sum's delta function a Gaussian's standard deviation of 1.1 meV, which is four spacings of the lower half of the modes. The modes have Bose–Einstein statistics, and the structure is frozen at every temperature. Anharmonicity, the long free paths of sound waves, any electrons' heat and a film's interfaces are left out.", "known_error": "It failed its check, and can read far too low. For 17 films of silicon nitride, silicon and carbon at room temperature, it gave a median 0.7 of the measured value, and 0.4 to 1.0 for eight in ten. It told them apart no better than one constant does. Hydrogenated silicon came out at a third of the measured value, and a bulk diamond-like carbon at under a tenth. Three carbon films read 0.8 to 1.5 at room temperature, and 0.4 to 0.9 at 100 K.", "numerical_tests": "In tests on ten networks' cells, more k-points moved the value at 300 K by 1% or less, and the Born charges' forces by up to 3%. Twice the atoms raised silicon's by 11%. VASP's force constants, with our own sum, agreed within about 1% in one cell.", "cautions": ["Some of these results are doubtful; see the notes after them."], "at_300_k_w_per_m_k": 0.474, "its_standard_error_over_the_cells": 0.01, "by_cell_at_300_k_w_per_m_k": {"1": 0.447, "2": 0.467, "3": 0.457, "4": 0.475, "5": 0.531, "6": 0.466}, "thermal_diffusivity_at_300_k_mm2_per_s": 0.294, "by_temperature_w_per_m_k": {"100 K": 0.298, "150 K": 0.378, "200 K": 0.425, "250 K": 0.455, "300 K": 0.474, "400 K": 0.496, "500 K": 0.507, "600 K": 0.514}, "notes_on_the_results": {"cautions": ["In cell 5, some interpolated modes away from Γ are imaginary, and are left out.", "In cell 5, halving or doubling the Gaussian changes the value at 100 K by 15%."]}}, "minimum_thermal_conductivity": {"method": "Cahill and Pohl's formula, for comparison, with the speeds of sound from Voigt's averages of VASP's r²SCAN+rVV10 elastic constants. For those a learned potential proposed how the ions follow a strain.", "known_error": "For 17 films, the value at 300 K was a median 0.75 of the measured one, and 0.55 to 1.5 for eight in ten. It told them apart no better than one constant does.", "longitudinal_and_transverse_speeds_km_per_s": [6.11, 3.58], "at_300_k_w_per_m_k": 0.97, "at_high_temperature_w_per_m_k": 1.1}, "thermodynamics": {"method": "Our harmonic sums over the same r²SCAN+rVV10 modes of our DFT code, at constant volume.", "known_error": "They weren't checked against measurements. They leave out anharmonicity, expansion, the glass transition and the configurational entropy.", "heat_capacity_j_per_g_k": {"100 K": 0.328, "150 K": 0.509, "200 K": 0.658, "250 K": 0.771, "300 K": 0.855, "400 K": 0.963, "500 K": 1.03, "600 K": 1.08}, "vibrational_entropy_at_300_k_j_per_k_and_mole_of_atoms": 16.5, "zero_point_energy_mev_per_atom": 106.0}, "vibrations": {"method": "Our sums over the same harmonic r²SCAN+rVV10 modes and Allen–Feldman diffusivities of our DFT code, with the cells pooled. A participation ratio is 1 where all atoms share a mode's energy equally.", "known_error": "They weren't checked against measurements. In four cells of various glasses, VASP's wavenumbers agreed within about 5 cm⁻¹ (root mean square). So small a cell describes the lowest band poorly, and overstates a localised mode's participation ratio.", "columns": ["per cent of the modes", "their mean diffusivity in mm²/s", "per cent of the conductivity at 300 K", "their mean participation ratio at Γ", "per cent of the infrared intensity at Γ, by the Born charges of cell 4"], "by_wavenumber_per_cm": {"0 to 100": [5.6, 0.915, 25.7, 0.32, 0.2], "100 to 200": [19.7, 0.431, 41.7, 0.4, 1.8], "200 to 300": [8.8, 0.31, 12.4, 0.28, 1.1], "300 to 400": [11.2, 0.229, 10.5, 0.32, 1.3], "400 to 500": [19.1, 0.103, 7.0, 0.27, 2.8], "500 to 600": [10.3, 0.043, 1.3, 0.11, 11.8], "600 to 700": [10.1, 0.055, 1.4, 0.07, 36.5], "700 to 800": [2.3, 0.019, 0.1, 0.03, 5.1], "800 to 900": [1.4, 0.003, 0.0, 0.02, 10.4], "900 to 1000": [0.8, 0.002, 0.0, 0.02, 2.2], "2000 to 2100": [0.8, 0.002, 0.0, 0.01, 0.8], "2100 to 2200": [8.2, 0.005, 0.0, 0.02, 22.4], "2200 to 2300": [1.4, 0.002, 0.0, 0.01, 3.5]}}, "notes_on_the_results": {"caution": ["Some or all of this glass's cells have partly unmixed, into domains about as wide as a cell. So the values can depend on the cell's size, and needn't be a uniform glass's."]}, "run_times": ["r²SCAN+rVV10 relaxation, perturbation theory and Allen–Feldman sums in our DFT code, 5 runs (131 to 132 atoms): 2,012 to 2,225 s each on 16 vCPUs (AMD EPYC).", "r²SCAN+rVV10 relaxation, perturbation theory with a field and Allen–Feldman sums in our DFT code (131 atoms): 2,069 s on 16 vCPUs (AMD EPYC)."]}